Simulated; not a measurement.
{"formula": "RbWO(P2O7)", "space_group": "P2_1/c", "property": "lattice thermal conductivity", "of": {"temperature_K": 600}, "method": {"name": "the phonons' Boltzmann equation with three-phonon, four-phonon and isotope scattering but none by spins, and wave-like tunnelling between branches, on forces from r²SCAN+U", "program": "The DFT code, phono3py 4.13 and FourPhonon 1.3, with our own scripts for the force constants", "known_error": "In our tests near 300 K, some in PBEsol, crystals that were too anharmonic for this method or had imaginary modes came out at 0.3 to 4 times the measured value."}, "notes": ["The crystal is taken as perfectly ordered, and any mixing of its elements on one kind of site, as in a solid solution, would usually lower the conductivity, and greatly if their masses differ widely.", "The forces are those of the ferromagnetic state that was calculated, at 0 K. Heat that the spins carry is left out, and so is their scattering of phonons. That scattering would lower the lattice's part, above all where the spins are disordered. In our test at 300 K, MnF₂, MnO and MnTe, and NiO and Fe₂O₃ with a U, came out at 0.7 to 1.4 times their measured conductivities, but Cr₂O₃ at 3.4 times.", "Wavevectors q are in the reciprocal axes of the conventional cell.", "The values leave out spin–orbit coupling.", "The remaining notes are on the crystal's structure and ground state.", "The gap in r²SCAN+U may be too narrow, but a U on Mo or W can also open a gap in a crystal that is really a metal.", "The magnetic orders were compared without spin–orbit coupling, which is strong on W, and can change which is lowest.", "r²SCAN+U can choose the wrong magnetic order, or give one to a crystal that really has none.", "A U can give moments to a compound with one d electron that really has none, as it does the metal SrVO₃, and VO₂, whose ions really pair."], "caution": "Some of these results are doubtful; see the notes after them.", "structure": {"cell": {"a": 5.105, "b": 11.981, "c": 12.77, "beta": 112.93}, "sites": [["Rb", "4e", 0.2041, 0.1229, 0.4646], ["W", "4e", 0.4142, 0.1059, 0.174], ["P", "4e", 0.1023, 0.7064, 0.8336], ["P", "4e", 0.1189, 0.0721, 0.8744], ["O", "4e", 0.0625, 0.2012, 0.1363], ["O", "4e", 0.0838, 0.1833, 0.8002], ["O", "4e", 0.1421, 0.6031, 0.9018], ["O", "4e", 0.1796, 0.5366, 0.639], ["O", "4e", 0.252, 0.5158, 0.3255], ["O", "4e", 0.2993, 0.1098, 0.9929], ["O", "4e", 0.3863, 0.7483, 0.3359], ["O", "4e", 0.4832, 0.6023, 0.1819]], "relaxed_in": "r²SCAN+U (U = 3 eV on W)", "starting_structure": "a calculated one from the Materials Project"}, "values": {"conductivity_W_per_m_K": null}, "ground_state": {"method": "r²SCAN+U", "program": "dft", "energy_above_hull_meV_per_atom": 0, "magnetic_order": "ferromagnetic", "kind_of_order_is_decided_in_this_method": false}, "notes_on_the_results": {"notes": ["The conductivity isn't settled, since the calculation gives its phonons a mean width of 9.5% of their frequencies, which is too wide for the method, whose limit is 8%. That width may be the method's error, since the crystal has stiff bonds, with phonons up to 1291 cm⁻¹, and where such bonds swing, as in a molecular ion, this method can overstate four-phonon scattering. Without four-phonon scattering, whose calculated rates are unsure once they are so high, the mean width would be 4.5%. The fitted force constants give no imaginary phonon.", "The solution itself came to 0.76 W/(m K), as a mean over directions. That and the figures below may be far off, and count as no values. In our tests, crystals that were too anharmonic mostly came out at 0.4 to 0.9 times their measured conductivities, but CuI at 4 times. The force constants were fitted to the forces in 70 randomly displaced supercells, with Born charges found by perturbation theory with PBEsol+U, on the crystal as relaxed in that, with a U of 6.2 eV on W.", "By direction, the solution came to 0.90 W/(m K) along a, 0.76 along b and 0.69 along c, and its principal values are 0.62, 0.76 and 0.90. The lowest lies 6° from the normal to a and b.", "The heat capacity is 2.39 MJ/(m³ K). In displacements as large as classical thermal motion's, the cubic forces are 19% of the harmonic ones. The strongest bonds set that figure, which says little of a loosely held atom. Over all the modes, most of which carry little heat, the phonons' widths are on average 9.5% of their frequencies, and would be 4.5% without four-phonon scattering. Four-phonon collisions make 45% of the scattering of those that carry the heat.", "Half of the heat is carried by phonons below 62 cm⁻¹, and nine tenths below 1040, in a spectrum that reaches 1291 and whose widest gap runs from 744 to 913. Half is carried by free paths of over 0.82 nm, in modes that hold 2.5% of the heat capacity. Half is carried by phonons that are faster than 1.6 km/s, and half by those that live longer than 0.64 ps. These medians follow whichever modes still carry the heat, so more scattering can raise them.", "By frequency, in steps of 200 cm⁻¹ from zero, the shares of the heat are 68, 13, 4, 1, 3 and 8%, with 3% above 1200. By branch, counted from the lowest at each wavevector, the first 6 carry 10, 11, 7, 14, 3 and 2%, and the other 138 together 53%.", "These are the 8 modes with the largest shares of the heat on this mesh of 81 wavevectors, each with its number of equivalent wavevectors, its frequency, speed and lifetime, and their joint share: branch 4 at q = (0, 1/3, 0), ×2, 41 cm⁻¹, 3.9 km/s, 2.6 ps, 5.7%; branch 4 at q = (1/9, 0, 0), ×2, 31 cm⁻¹, 3.7 km/s, 3.9 ps, 5.4%; branch 2 at q = (1/9, 0, −1/3), ×2, 23 cm⁻¹, 2.5 km/s, 4.1 ps, 3.2%; branch 2 at q = (1/9, 0, 0), ×2, 22 cm⁻¹, 2.8 km/s, 4.1 ps, 3.2%; branch 1 at q = (1/9, 0, 0), ×2, 17 cm⁻¹, 2.2 km/s, 4.6 ps, 2.3%; branch 3 at q = (0, 1/3, 0), ×2, 26 cm⁻¹, 2.6 km/s, 2.3 ps, 2.2%; branch 1 at q = (0, 0, 1/3), ×2, 16 cm⁻¹, 1.8 km/s, 4.0 ps, 1.6%; branch 2 at q = (1/9, 1/3, −1/3), ×4, 33 cm⁻¹, 2.2 km/s, 1.2 ps, 1.3%. The modes nearest Γ also stand for the longer waves that the mesh misses, so their shares, and those of the lowest frequencies, depend on the mesh. The four-phonon rates are sampled at random, so the lifetime and share of a mode that is scattered mostly that way can be far off.", "It would be 32% higher without four-phonon scattering, the same with one isotope of each element, and the same by relaxation times, which treat every collision as resisting the flow. Tunnelling between modes gives 71% of it, or 0.54 W/(m K), which is left out of the shares of the heat above. Our own correction for the longest sound waves, which phono3py's mesh samples poorly, gives 4% of the conductivity. In grains of 100 nm, whose walls scatter every phonon, it is 0.75 W/(m K), or 99% as much. That includes 0.54 W/(m K) of tunnelling, which was calculated again with the walls' scattering added to the modes' widths. Of the heat in those grains, tunnelling aside, half is carried below 67 cm⁻¹ and nine tenths below 1056, and the lowest three branches carry 28%. With tunnelling, the conductivity within such a grain is 0.88 W/(m K) along a, 0.75 along b and 0.68 along c. Tunnelling isn't calculated again for the mean values without four-phonon scattering and with one isotope of each element, but is held at 0.54 W/(m K).", "By the fitted force constants, the lowest optical mode at Γ is 26 cm⁻¹, with 36% of its kinetic energy on Rb, 29% on W and 26% on O; and the lowest mode of the waves that double the cell, at q = (0, 1/2, 0), is 21 cm⁻¹, with 30% of its kinetic energy on O, 30% on W, 28% on Rb and 11% on P. Under 40 cm⁻¹ the fit can be off by tens of cm⁻¹, and can hide a weak instability. A mode can be low because its atoms are heavy, so these shares needn't show which atom is held most loosely.", "At 600 K its phonons are strongly damped. Heat then also shifts their frequencies, which is left out, and can change the value by a third or more. The widths and the four-phonon share may be too high, and the conductivity too low, since the crystal has stiff bonds, with phonons up to 1291 cm⁻¹, and where such bonds swing, as in a molecular ion, this method can overstate four-phonon scattering.", "A separate calculation of its harmonic spectrum, by frozen waves, found no imaginary mode at its own wavevectors.", "The remaining notes are on the crystal's structure and ground state.", "The magnetic order is undecided, since the lowest states are too close to rank with confidence.", "The gap depends on the order: in r²SCAN+U and on the same k-points, another state, with opposed spins and no net moment, has a gap that is 0.27 eV wider."]}, "run_times": {"this_property": ["Drawing of randomly displaced supercells: 6 s on 4 vCPUs (AMD EPYC).", "r²SCAN+U single point, 74 runs (spin-polarised): from 13 s (144 atoms, 1 k-point) to 5.9 min (240 atoms, 3 k-points) on 16 vCPUs, summing to 75 min.", "PBEsol+U single point, 3 runs (48 atoms, spin-polarised): from 11 s to 32 s (both of those: 12 k-points) on 16 vCPUs, summing to 74 s.", "PBEsol+U search for the lowest filling of the orbitals (48 atoms, 4 k-points, spin-polarised, light settings): 8.8 min on 4 vCPUs (Intel Xeon).", "PBEsol+U relaxation (48 atoms, 12 k-points, spin-polarised, 10 steps): 41 s on 16 vCPUs (AMD EPYC).", "PBEsol+U single point with band energies, 3 runs (48 atoms, 72 k-points, spin-polarised): from 27 s (bands at 10 k-points) to 75 s (bands at 63 k-points) on 16 vCPUs (AMD EPYC), summing to 2.4 min.", "PBEsol+U DFPT permittivity and Born charges with their ground state (48 atoms, 12 k-points, further k-points of its own for the field's response, spin-polarised): 80 s on 16 vCPUs (AMD EPYC).", "phono3py and FourPhonon, phonon Boltzmann transport with three-phonon scattering and randomly sampled four-phonon processes, after a fit of force constants to given forces (48 atoms, 81 three-phonon q-points): 28 min on 16 vCPUs (AMD EPYC).", "Together these used 30 vCPU-hours."]}}